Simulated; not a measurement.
{"formula": "Mn3Zn2N", "space_group": "P4_132", "property": "electric field gradients and quadrupole couplings", "method": {"name": "r²SCAN", "program": "dft", "known_error": "In our tests on 74 crystals, none a known magnet or with a U, 83 quadrupole couplings lay typically 10% from the measured ones, but small ones can be far off, and in four salts with nearly degenerate d orbitals Fe's Mössbauer splittings were mostly 1.6 to 3 times too large."}, "notes": ["The gradients are for atoms at rest. Vzz is the tensor's principal value of largest size. A coupling is the size of eQVzz/h, for the isotope's tabulated quadrupole moment Q (Stone, IAEA, INDC(NDS)-0833, 2021).", "The remaining notes are on the crystal's structure and ground state.", "r²SCAN can give a metal moments that are too large, or that the real one lacks, and can choose the wrong order.", "r²SCAN's large moments on Mn made several metals' volumes over 5% too large in our tests."], "caution": "Some of these results are doubtful; see the notes after them.", "values": {"sites": {"Mn": {"Vzz_1e21_V_per_m2": 3.87, "asymmetry": 0.28, "isotope": "55Mn", "quadrupole_coupling_size_MHz": 30.8, "highest_NQR_line_MHz": 9.11}, "Zn": {"Vzz_1e21_V_per_m2": 0.78, "asymmetry": 0.21, "isotope": "67Zn", "quadrupole_coupling_size_MHz": 2.3, "highest_NQR_line_MHz": 0.685}, "N": {"Vzz_1e21_V_per_m2": 0.83, "asymmetry": 0.75, "isotope": "14N", "quadrupole_coupling_size_MHz": 0.413, "highest_NQR_line_MHz": 0.387}}}, "structure": {"cell": {"a": 6.589}, "sites": [["Mn", "12d", 0.125, 0.2102, 0.4602], ["Zn", "8c", 0.0707, 0.0707, 0.0707], ["N", "4a", 0.375, 0.375, 0.375]], "relaxed_in": "r²SCAN", "starting_structure": "a calculated one from the Alexandria database"}, "ground_state": {"method": "r²SCAN", "program": "dft", "energy_above_hull_meV_per_atom": 22, "magnetic_order": "antiferromagnetic", "kind_of_order_is_decided_in_this_method": false}, "notes_on_the_results": {"notes": ["By Löwdin's projections, Mn's d orbitals hold 5.71 electrons, and dxy + dx²−y² − (dxz + dyz)/2 − dz² is −0.02, with z along the axis of Vzz. These counts move charge from anions to cations, so they compare only between sites with like neighbours, and to about 0.03 electron. A positive imbalance makes Vzz more positive, but uneven p orbitals, which aren't counted, often outweigh it.", "At Zn and N, a coarser mesh of k-points may change the gradient by up to a quarter, or by 0.04 × 10²¹ V/m² where it is small.", "The gradients are those of the magnetic state, whose order, uneven filling of the orbitals or slight distortion can give a site a gradient or an asymmetry that the structure's symmetry forbids. Where it makes a site's atoms differ, the largest is given. Vzz runs from +2.36 to +3.87 at Mn. An NQR line leaves out the hyperfine field of that order, which would split it.", "The remaining notes are on the crystal's structure and ground state.", "The magnetic order is undecided, since the lowest states are too close to rank with confidence.", "A non-collinear magnetic order, of which none was calculated, is likely to be lower.", "In its magnetic order, a distortion strains the crystal by up to 0.3% and shifts atoms by up to 0.04 Å, which is averaged out in the structure that is given."]}, "run_times": {"this_property": ["r²SCAN single point with electric field gradients, 2 runs (24 atoms, spin-polarised): 71 s (320 k-points) and 2.4 min (640 k-points) on 16 vCPUs (AMD EPYC).", "r²SCAN single point (24 atoms, 500 k-points, spin-polarised): 2.5 min on 16 vCPUs (AMD EPYC).", "Together these used 98 vCPU-minutes."]}}